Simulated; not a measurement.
{"formula": "Ca3Au4Al4", "space_group": "Immm", "property": "optical response and colour of a metal", "method": {"name": "r²SCAN", "program": "dft", "known_error": "In our tests on 21 metals, its reflectance near 633 nm missed the measured one by 4 percentage points in the median, but by 19 to 28 in copper, TiN and AuAl₂, and in an earlier test by 38 in VN."}, "notes": ["The spectrum is that of independent particles, without local fields or spin–orbit coupling. The free electrons' damping isn't calculated, but taken as 0.1 eV. The transitions between bands are smeared by 0.1 eV, and their lifetimes, which would smooth peaks and dips, are left out.", "A reflectance is a flat surface's at normal incidence, and the colour is that of its mirror reflection in daylight. They and ε are means over polarisations. The film is free-standing and has that mean ε, and the sunlight is AM1.5G. The sphere is far smaller than the wavelength, and a value for a range is a mean over photon energy. The dip is the lowest clear local minimum from 390 to 750 nm, and its place is only rough.", "r²SCAN puts the filled d bands of Au too high, so any transitions from them begin too low, in a true metal by some tenths of an eV.", "The lowest plasmon is taken as the first energy at which ε₁ rises through zero with an ε₂ under 2, or under 5 if that zero is sharp. The strongest peak of energy loss can lie far higher. Over 8 eV ε₁ often grazes zero, so the plasmon can be many eV wide, and another zero could have counted. Its energy hasn't been tested against measurement."], "structure": {"cell": {"a": 4.288, "b": 7.291, "c": 14.435}, "sites": [["Ca", "2a", 0, 0, 0], ["Ca", "4j", 0.5, 0, 0.3788], ["Au", "4h", 0, 0.2069, 0.5], ["Au", "4i", 0, 0, 0.2188], ["Al", "8l", 0, 0.3058, 0.3231]], "relaxed_in": "r²SCAN", "starting_structure": "a calculated one from the Alexandria database"}, "values": {"unscreened_plasma_energy_of_free_electrons_eV": 4.42, "least_unscreened_plasma_energy_over_polarisations_eV": 4.0, "polarisation_of_plasmon_and_onset": "along a", "lowest_plasmon_eV": 12.81, "interband_onset_eV": null, "reflectance_percent": {"450 nm": 46, "550 nm": 52, "633 nm": 58, "650 nm": 59}, "permittivity_at_633_nm": {"ε1": -6.3, "ε2": 13}, "dip_in_reflectance": {"wavelength_nm": 420, "reflectance_percent": 46}, "interband_ε2": {"0.5 eV": 76, "0.75 eV": 51, "1 eV": 26, "1.25 eV": 23, "1.5 eV": 20, "2 eV": 12, "3 eV": 11, "5 eV": 5.5}, "plasmonic_quality_−ε1/ε2_at_633_nm": 0.49, "colour_CIELAB": {"L*": 78, "a*": 3, "b*": 6, "C*": 7}, "sunlight_absorbed_by_an_opaque_piece_percent": 38, "daylight_through_a_10_nm_film_percent": 36, "width_of_hyperbolic_range_eV": 0.0, "absorption_of_a_small_sphere_in_water_um2_per_um3": {"400 to 700 nm": 22, "700 to 1350 nm": 6.2}, "mean_interband_ε2_from_800_to_2500_nm": 36}, "ground_state": {"method": "r²SCAN", "program": "dft", "energy_above_hull_meV_per_atom": 0, "magnetic_order": "none"}, "notes_on_the_results": {"notes": ["The free electrons' plasma energy is 4.42 eV (4.8 along a, 4.4 along b and 4.0 along c). The plasmon is given for light polarised along a, where the crystal conducts best. That polarisation's ε₁ first rises through zero at 2.21 eV, but with an ε₂ of 10 that is too damped to count as a plasmon. The lowest zero that is sharp, or has little loss, is the plasmon at 12.81 eV.", "For light polarised along a, the ε₂ of the transitions between bands is already over 1 at 0.3 eV, the lowest energy that is looked at, so no onset is given. A clear window, in which it stays under 1 just above the plasmon, is looked for only where the plasmon lies under 5 eV.", "At 633 nm, by axis, ε is −1.1 + 12i along a, −7.2 + 13i along b and −11 + 13i along c. Depending on the polarisation, it reflects 48% along a, 60% along b and 67% along c, a contrast of 19 points.", "The absorption of a small sphere of it in water has no strong, clear peak between 0.5 and 5 eV, but rises to 96 μm² per μm³ by 5 eV. The sphere's plasmon needs ε₁ near −3.5 and a small ε₂.", "From 2.22 eV to 3.06 eV, ε₁ is negative for one polarisation and positive for another, and that is the widest of several such stretches. But to count as hyperbolic it has to be larger in size than ε₂ in both, and no such range is 0.05 eV wide. Within that stretch it comes nearest at 2.84 eV, where ε is 2.5 + 12i along a, −1.0 + 11i along b and −3.4 + 8.5i along c."]}, "run_times": {"this_property": ["r²SCAN single point with independent-particle optics (11 atoms, 240 k-points, 80 empty bands): 48 min on 4 vCPUs (AMD EPYC)."]}}